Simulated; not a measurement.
{"formula": "YCr3(BO3)4", "space_group": "R32", "property": "a calculation that gave no result", "of": {"calculation": "magnetocrystalline anisotropy", "settings": {"functional": "r2SCAN", "self-consistent": false}}, "method": {"name": "magnetocrystalline anisotropy, for the crystal as relaxed in r²SCAN+U (U = 1 eV on Cr)", "program": "dft"}, "notes": ["The remaining notes are on the crystal's structure and ground state.", "In our tests on oxides, the gap in r²SCAN with a U missed measured ones by 0.5 eV on average, and was about as often too wide as too narrow.", "r²SCAN+U can choose the wrong magnetic order, or give one to a crystal that really has none."], "structure": {"cell": {"a": 9.474, "c": 7.484}, "sites": [["Y", "3a", 0, 0, 0], ["Cr", "9d", 0.5547, 0, 0], ["B", "3b", 0, 0, 0.5], ["B", "9e", 0.4441, 0, 0.5], ["O", "9e", 0.5897, 0, 0.5], ["O", "9e", 0.8549, 0, 0.5], ["O", "18f", 0.0283, 0.2134, 0.1814]], "relaxed_in": "r²SCAN+U (U = 1 eV on Cr)", "starting_structure": "a guess, made by putting other elements into a known structure and scaling its cell"}, "ground_state": {"method": "r²SCAN+U", "program": "dft", "energy_above_hull_meV_per_atom": 14, "magnetic_order": "ferromagnetic"}, "notes_on_the_results": {"notes": ["The anisotropy is not settled, since the spins' response to spin–orbit coupling comes out unstable. An unstable response may be the method's fault, or the calculated collinear order may be no minimum."]}, "run_times": {"this_calculation": ["r²SCAN single point with force-theorem magnetic anisotropy, stopped by an error, 3 runs (20 atoms, 54 k-points, spin-polarised): 28 to 41 s each on 16 vCPUs (AMD EPYC), summing to 1.7 min."]}}